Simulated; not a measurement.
{"formula": "LaPtGa", "space_group": "Pnma", "property": "surface energy and work function", "of": {"face": "(1 0 1)", "termination": "LaPt, with La at 0.22 Å beneath it as cut"}, "method": {"name": "r²SCAN on a slab", "program": "our DFT code", "known_error": "In our r²SCAN tests, work functions were 0.2 eV too low on average and up to 0.7 (37 faces of 16 crystals), and five elements' mean surface energies within 21% of measurement; compounds' are untested."}, "notes": ["The surface stress is rough: in our test on one face of a metal, it went from 0.8 to 1.9 N/m with the mesh and the thickness.", "The cut breaks 12.4 La–Ga (3.35 to 3.38 Å), 12.4 La–La (3.74 to 3.82 Å), 12.4 La–Pt (2.99 to 3.28 Å) and 4.1 Pt–Ga (2.70 Å) bonds per nm², for the two new faces together.", "The slab is bare and stoichiometric. A learned potential (PET-OMat) chose its cut and starting positions, from which r²SCAN relaxed it. A reconstruction may have been missed, and no other thickness was tried.", "The values leave out spin–orbit coupling."], "caution": "The crystal's structure or ground state is in some doubt; see the notes after the results.", "structure": {"cell": {"a": 7.28, "b": 4.54, "c": 7.839}, "sites": [["La", "4c", 0.0244, 0.25, 0.1948], ["Pt", "4c", 0.2848, 0.25, 0.9002], ["Ga", "4c", 0.1623, 0.25, 0.5746]], "relaxed_in": "r²SCAN", "starting_structure": "a calculated one from the Materials Project", "slab": {"atoms": 24, "thickness_A": 10.7, "surface_cell": {"a": 4.54, "b": 10.7, "gamma": 90.0}}}, "values": {"surface_energy_J_per_m2": 0.91, "work_function_eV": 2.6, "tensile_surface_stress_averaged_over_directions_N_per_m": 1.1, "outer_atoms_move_out_from_slab_middle_A": {"Pt": -0.49, "La": -0.14}}, "ground_state": {"method": "r²SCAN", "program": "our DFT code", "energy_above_hull_meV_per_atom": 0, "magnetic_order": "none"}, "notes_on_the_results": {"notes": ["The remaining notes are on the crystal's structure and ground state.", "Only estimates put some other structures of this formula higher, so one may still be lower. They rest partly on a stored DFT result in ABINIT's r²SCAN, shifted by a fit to the scale of our DFT code's r²SCAN, and partly on a structure that a learned potential relaxed, and DFT didn't."]}, "run_times": {"this_property": ["The learned potential PET-OMat, first guess at the structure, which DFT may not use (12 atoms): 11 s on 4 vCPUs (AMD EPYC).", "The learned potential PET-OMat, screening and relaxations of candidate slabs, 3 runs (at most 112 atoms): from 41 s (1 face) to 5.2 min (13 faces) on 16 vCPUs (AMD EPYC), summing to 6.6 min.", "Our DFT code, r²SCAN relaxation in a fixed cell, 4 runs (24 atoms, cell with vacuum): from 37 s (40 k-points, 5 steps) to 50 s (32 k-points, 7 steps) on 16 vCPUs (AMD EPYC), summing to 2.8 min.", "Our DFT code, r²SCAN single point, 7 runs: from 18 s (12 atoms, 756 k-points) to 48 s (24 atoms, 96 k-points, cell with vacuum) on 16 vCPUs (AMD EPYC), summing to 3.8 min.", "Together these used 3.5 vCPU-hours.", "These runs were for 4 cuts of its faces together."]}}